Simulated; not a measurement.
{"material": "amorphous SiO₂/largely crystalline HfO₂ with an oxide layer of 50% Dy and 50% Y", "family": "dipole layers between amorphous silica and largely crystalline hafnia", "design": {"dopant": "Dy", "codopant": "Y", "share": 50}, "added_cations_1e14_per_cm2": {"Dy": 3.63, "Y": 3.63}, "method": "Learned potentials made this structure. NEP89 quenched the two films, and PET-MAD relaxed them, and then, with every mass set to 25 u, melted the middle of the stack at 5000 K, held it at 3200 K for 4.5 ps, cooled it to 1400 K in 9 ps and then to 100 K, and relaxed it. r²SCAN in our DFT code at 500 eV (PAW, Γ point, dipole correction) then relaxed it for up to 12 steps, towards 0.12 eV/Å. Atoms tagged 0 stayed where the potentials put them, and those tagged 2 moved as one body. The undoped stacks' and crystalline oxides' values were calculated beforehand in our DFT code, with the same PAW files. A threshold shift is the vacuum step of a blank, which is the same stack with a layer of HfO₂, less this stack's. The learned potential is poor for open 4f shells, so it melted Y in place of Dy, and only the DFT relaxation tells the two apart. There Dy is trivalent, with its 4f electrons held in the core, so their levels are left out of the gap.", "check_against_measurements": "This method missed its check: for six elements, differences between mean shifts were 0.32 V off, where 0.25 was allowed and predicting no change gives 0.44. That supports a large change's direction, and not its size. The other quantities are unchecked. Measured with Dy alone, in other stacks: about −0.25 V from a 1 nm cap, of which an unknown share reached the interface (Van Elshocht et al., Journal of Vacuum Science and Technology B 27, 209, 2009). Measured with Y alone, in other stacks: −0.14 V for 0.1 nm of its oxide, and −0.22 V for 0.7 nm (Zheng et al., IEEE Transactions on Electron Devices, 2022).", "limits": "There is no silicon channel, gate metal or fixed charge, and the layer was put at the interface by hand. The potentials have no explicit long-range electrostatics. PET-MAD's energies favour large dipoles more than r²SCAN's do, so it probably exaggerates differences between layers. The slab's free faces can set its gap. The melt's height is fixed by an assumed volume for each oxide, which the added thickness mostly repeats.", "note": "This is one small glass. Its step scatters from glass to glass by 0.6 to 1.2 V, depending on the layer, so only the mean of many is a prediction. A state's shares are as our DFT code divides it among the atoms, and another division would give other shares.", "caution": "Some of these results are doubtful; see the notes after them.", "zero_of_the_shifts": "The blank only adds HfO₂ to HfO₂, which should shift nothing, yet its vacuum step lies 0.26 ± 0.05 V from that of the stack with no layer, for an unknown cause. So the zero of these shifts is unsure by about that much, and those from the blank were mostly more negative than the measured ones.", "threshold_shift_of_all_cells_V": {"mean": -0.301, "standard_error": 0.07, "cells": 128, "mean_from_the_stack_with_no_layer": -0.036}, "r2SCAN": {"vacuum_step_hafnia_less_silica_eV": -0.698, "slab_gap_eV": 4.205, "highest_filled_state_shares": {"O": 0.95, "Si": 0.0, "Hf": 0.05, "Dy": 0.0, "Y": 0.0}, "lowest_empty_state_shares": {"O": 0.52, "Si": 0.03, "Hf": 0.39, "Dy": 0.04, "Y": 0.03}, "threshold_shift_V": -0.802, "largest_force_left_eV_per_angstrom": 0.113, "dopants": {"Dy": {"effective_coordination_number": 5.14, "oxygen_bond_angstrom": 2.273, "share_of_its_oxygens_on_Si": 0.55, "share_of_its_oxygens_on_Hf": 0.59}, "Y": {"effective_coordination_number": 4.95, "oxygen_bond_angstrom": 2.251, "share_of_its_oxygens_on_Si": 0.33, "share_of_its_oxygens_on_Hf": 0.67}}, "Si_O_Si_bridges": 41, "oxygens_on_one_Si": 14, "O_O_bonds": 0}, "structure_from_the_learned_potentials": {"cell_angstrom": [10.5, 10.5, 29.0], "elements": "O Si O O O O Si O O O Si O O O Si O O Si O Si O Si O O O Si O Si Si O Si Si O O O O Si O O O O O Si O O O O O Si Si Si Si O O O O O O O O Si O O Si Si Si O O Si O Si O O Hf O Hf Hf Hf Hf O Hf O Hf Hf O O Hf O Hf O Hf O Hf O O Hf O O O Hf O Hf O O O O O O O O O O Hf O O O O O O O O O O O Hf Hf Hf O Hf O O Hf O O O O Hf O Hf O Hf O O O O Dy O Y O O Dy O O O Dy Y O Y O O O Dy Y O", "tags": "01010000100110100100010101110100001000111101111011010101101111101001001111221122122112121211222211111221222112212122211112221221111212111222212111111111111111111111", "positions_angstrom": [[2.121, 7.28, 5.103], [5.915, 9.273, 9.585], [10.264, 1.556, 7.838], [5.092, 2.892, 13.694], [2.691, 8.242, 7.592], [8.355, 8.876, 6.658], [4.831, 10.38, 5.987], [0.05, 10.174, 5.877], [5.88, 1.562, 11.668], [6.27, 8.581, 8.225], [0.687, 0.964, 6.614], [1.789, 9.443, 10.969], [1.54, 2.611, 9.715], [10.127, 7.461, 5.474], [1.176, 7.898, 11.253], [0.096, 8.623, 7.89], [5.405, 4.219, 6.253], [5.733, 5.338, 10.067], [1.073, 3.748, 7.443], [0.381, 2.865, 8.597], [3.674, 9.359, 5.408], [8.409, 3.963, 10.297], [3.021, 3.514, 5.58], [5.034, 6.582, 10.859], [0.8, 4.905, 5.119], [6.344, 2.122, 14.578], [6.466, 3.019, 15.972], [4.905, 2.799, 12.001], [0.868, 6.426, 5.687], [5.202, 4.062, 11.01], [1.425, 3.586, 5.868], [3.498, 0.993, 8.209], [4.831, 1.484, 5.513], [4.603, 10.494, 7.579], [6.398, 0.303, 9.523], [6.742, 6.724, 6.496], [9.913, 8.779, 6.428], [4.023, 2.496, 7.811], [3.315, 0.677, 9.804], [1.982, 4.504, 11.599], [7.48, 2.674, 9.921], [1.277, 3.291, 15.741], [6.857, 8.356, 6.74], [5.991, 0.666, 15.285], [2.037, 7.016, 12.292], [9.693, 3.771, 9.271], [8.92, 4.088, 11.807], [1.055, 6.288, 7.305], [1.902, 5.484, 12.889], [9.752, 10.488, 15.19], [1.317, 7.613, 8.195], [5.195, 7.924, 11.798], [0.813, 2.128, 5.464], [8.424, 0.59, 11.196], [2.126, 0.716, 7.357], [4.088, 9.207, 11.994], [3.35, 2.375, 11.813], [6.137, 9.443, 5.744], [7.372, 5.236, 10.03], [1.275, 7.252, 9.774], [3.388, 9.767, 10.631], [0.742, 2.15, 12.097], [3.424, 1.512, 16.099], [5.452, 5.758, 6.866], [7.105, 1.274, 10.616], [3.242, 7.932, 6.075], [4.287, 6.706, 6.259], [4.302, 8.918, 9.616], [4.372, 2.923, 6.268], [5.309, 5.519, 8.473], [1.899, 2.914, 11.286], [6.451, 8.659, 11.018], [4.302, 9.845, 20.258], [4.2, 7.09, 14.942], [2.601, 3.448, 21.876], [4.352, 4.862, 22.362], [7.146, 5.004, 15.997], [9.587, 9.01, 19.512], [4.351, 10.109, 22.375], [6.106, 5.974, 22.082], [6.073, 9.183, 19.639], [9.6, 3.444, 21.88], [0.851, 4.86, 22.362], [2.495, 9.087, 19.617], [2.986, 4.149, 17.84], [2.601, 0.722, 22.079], [7.788, 6.008, 19.021], [4.35, 8.735, 23.847], [1.571, 8.296, 16.533], [7.847, 3.487, 23.834], [4.367, 10.237, 16.34], [6.314, 4.635, 18.169], [9.602, 2.193, 23.464], [2.6, 8.696, 21.892], [4.348, 3.49, 23.833], [0.852, 10.108, 22.375], [9.378, 1.126, 16.308], [7.828, 9.948, 20.233], [9.448, 4.632, 18.226], [9.806, 3.387, 19.706], [4.344, 4.705, 20.181], [7.853, 4.86, 22.365], [0.851, 6.294, 23.893], [8.755, 9.217, 14.888], [4.352, 1.051, 23.892], [6.098, 3.45, 21.878], [6.099, 8.697, 21.892], [0.904, 4.472, 20.257], [4.391, 2.226, 19.494], [0.852, 1.05, 23.894], [0.854, 3.488, 23.832], [2.752, 6.623, 16.484], [2.602, 7.441, 23.471], [7.529, 6.697, 14.732], [7.857, 6.294, 23.895], [9.601, 0.717, 22.084], [6.103, 0.722, 22.081], [6.154, 7.292, 19.066], [7.99, 6.504, 17.103], [7.869, 4.514, 20.335], [0.753, 9.963, 20.284], [9.603, 5.972, 22.077], [9.6, 8.693, 21.89], [4.351, 6.295, 23.891], [6.045, 3.288, 19.747], [7.85, 10.107, 22.377], [6.102, 2.198, 23.462], [8.976, 4.51, 15.272], [2.717, 3.372, 19.665], [3.212, 8.895, 15.25], [0.889, 2.284, 18.913], [2.602, 2.198, 23.461], [5.708, 10.278, 17.936], [2.6, 5.974, 22.077], [9.062, 7.21, 19.785], [0.7, 10.005, 15.765], [7.519, 8.223, 16.173], [7.852, 1.049, 23.897], [9.603, 7.44, 23.471], [0.852, 8.735, 23.847], [6.103, 7.443, 23.473], [8.316, 9.32, 17.73], [7.847, 8.734, 23.848], [0.681, 8.388, 18.312], [5.256, 7.403, 13.299], [7.449, 1.065, 17.352], [3.119, 7.351, 19.266], [1.338, 1.395, 16.906], [5.539, 8.307, 16.08], [7.691, 2.229, 13.778], [9.652, 3.105, 13.574], [0.137, 7.16, 15.618], [0.438, 5.266, 13.558], [10.272, 8.254, 11.981], [3.5, 3.694, 15.631], [0.249, 5.068, 16.47], [10.036, 0.743, 13.809], [10.307, 0.125, 11.813], [3.086, 5.368, 13.998], [2.768, 9.908, 17.697], [7.737, 2.246, 19.115], [9.474, 6.918, 13.798], [4.294, 5.972, 18.237], [5.118, 5.492, 15.868]]}, "structure_after_r2SCAN": {"cell_angstrom": [10.5, 10.5, 29.0], "elements": "O Si O O O O Si O O O Si O O O Si O O Si O Si O Si O O O Si O Si Si O Si Si O O O O Si O O O O O Si O O O O O Si Si Si Si O O O O O O O O Si O O Si Si Si O O Si O Si O O Hf O Hf Hf Hf Hf O Hf O Hf Hf O O Hf O Hf O Hf O Hf O O Hf O O O Hf O Hf O O O O O O O O O O Hf O O O O O O O O O O O Hf Hf Hf O Hf O O Hf O O O O Hf O Hf O Hf O O O O Dy O Y O O Dy O O O Dy Y O Y O O O Dy Y O", "tags": "01010000100110100100010101110100001000111101111011010101101111101001001111221122122112121211222211111221222112212122211112221221111212111222212111111111111111111111", "positions_angstrom": [[2.121, 7.28, 5.103], [5.937, 9.355, 9.541], [10.264, 1.556, 7.838], [5.143, 2.967, 13.606], [2.691, 8.242, 7.592], [8.355, 8.876, 6.658], [4.831, 10.38, 5.987], [0.05, 10.174, 5.877], [5.887, 1.606, 11.588], [6.27, 8.581, 8.225], [0.687, 0.964, 6.614], [1.827, 9.476, 10.889], [1.564, 2.597, 9.675], [10.127, 7.461, 5.474], [1.207, 7.954, 11.214], [0.096, 8.623, 7.89], [5.405, 4.219, 6.253], [5.779, 5.401, 10.046], [1.073, 3.748, 7.443], [0.381, 2.865, 8.597], [3.674, 9.359, 5.408], [8.432, 4.031, 10.275], [3.021, 3.514, 5.58], [5.105, 6.666, 10.815], [0.8, 4.905, 5.119], [6.405, 2.206, 14.467], [6.509, 3.1, 15.86], [4.937, 2.861, 11.936], [0.868, 6.426, 5.687], [5.246, 4.136, 10.979], [1.425, 3.586, 5.868], [3.498, 0.993, 8.209], [4.831, 1.484, 5.513], [4.603, 10.494, 7.579], [6.426, 0.379, 9.432], [6.742, 6.724, 6.496], [9.913, 8.779, 6.428], [4.023, 2.496, 7.811], [3.358, 0.721, 9.803], [2.01, 4.587, 11.469], [7.473, 2.769, 9.88], [1.351, 3.364, 15.517], [6.857, 8.356, 6.74], [6.069, 0.731, 15.124], [2.116, 7.1, 12.23], [9.716, 3.784, 9.264], [8.954, 4.175, 11.771], [1.055, 6.288, 7.305], [1.971, 5.548, 12.78], [9.797, 10.557, 15.05], [1.317, 7.613, 8.195], [5.262, 8.014, 11.741], [0.813, 2.128, 5.464], [8.456, 0.678, 11.088], [2.126, 0.716, 7.357], [4.141, 9.289, 11.963], [3.38, 2.457, 11.751], [6.137, 9.443, 5.744], [7.415, 5.313, 9.982], [1.275, 7.252, 9.763], [3.422, 9.808, 10.609], [0.782, 2.239, 12.047], [3.5, 1.606, 15.901], [5.452, 5.758, 6.866], [7.12, 1.35, 10.541], [3.242, 7.932, 6.075], [4.287, 6.706, 6.259], [4.33, 8.96, 9.592], [4.372, 2.923, 6.268], [5.309, 5.519, 8.473], [1.932, 2.984, 11.226], [6.501, 8.771, 10.968], [4.349, 10.027, 20.041], [4.228, 7.166, 14.81], [2.65, 3.658, 21.653], [4.401, 5.072, 22.139], [7.212, 5.113, 15.857], [9.638, 9.183, 19.328], [4.4, 10.319, 22.152], [6.155, 6.184, 21.858], [6.118, 9.33, 19.46], [9.649, 3.654, 21.657], [0.9, 5.069, 22.139], [2.546, 9.246, 19.436], [3.057, 4.285, 17.619], [2.65, 0.932, 21.856], [7.863, 6.192, 18.833], [4.399, 8.945, 23.624], [1.629, 8.399, 16.386], [7.896, 3.697, 23.611], [4.418, 10.328, 16.174], [6.408, 4.802, 17.963], [9.651, 2.403, 23.24], [2.65, 8.906, 21.669], [4.397, 3.7, 23.609], [0.902, 10.318, 22.152], [9.434, 1.206, 16.159], [7.87, 10.134, 20.01], [9.506, 4.792, 18.011], [9.875, 3.567, 19.496], [4.399, 4.893, 19.955], [7.902, 5.07, 22.142], [0.9, 6.504, 23.669], [8.815, 9.285, 14.734], [4.401, 1.261, 23.669], [6.148, 3.66, 21.655], [6.148, 8.907, 21.669], [0.962, 4.661, 20.029], [4.452, 2.408, 19.318], [0.901, 1.26, 23.67], [0.903, 3.698, 23.609], [2.757, 6.683, 16.295], [2.651, 7.651, 23.248], [7.551, 6.801, 14.585], [7.906, 6.504, 23.672], [9.65, 0.927, 21.861], [6.153, 0.932, 21.858], [6.223, 7.442, 18.903], [8.035, 6.658, 16.923], [7.928, 4.687, 20.125], [0.8, 10.181, 20.06], [9.652, 6.182, 21.854], [9.649, 8.903, 21.667], [4.4, 6.505, 23.668], [6.114, 3.464, 19.542], [7.899, 10.317, 22.154], [6.151, 2.408, 23.239], [9.063, 4.658, 15.138], [2.784, 3.548, 19.455], [3.256, 8.974, 15.09], [0.95, 2.474, 18.672], [2.651, 2.408, 23.238], [5.76, 10.406, 17.745], [2.649, 6.184, 21.853], [9.171, 7.365, 19.566], [0.761, 10.088, 15.587], [7.529, 8.344, 16.008], [7.901, 1.258, 23.674], [9.652, 7.65, 23.248], [0.901, 8.945, 23.624], [6.152, 7.653, 23.25], [8.36, 9.452, 17.537], [7.896, 8.944, 23.625], [0.742, 8.548, 18.155], [5.359, 7.505, 13.231], [7.495, 1.185, 17.191], [3.187, 7.53, 19.005], [1.425, 1.493, 16.71], [5.536, 8.363, 15.991], [7.749, 2.354, 13.677], [9.733, 3.187, 13.525], [0.192, 7.266, 15.506], [0.527, 5.35, 13.475], [10.311, 8.321, 11.928], [3.592, 3.778, 15.469], [0.403, 5.17, 16.305], [10.046, 0.83, 13.674], [10.336, 0.211, 11.708], [3.188, 5.402, 13.835], [2.816, 10.059, 17.507], [7.773, 2.411, 18.92], [9.52, 6.977, 13.719], [4.384, 6.124, 18.025], [5.176, 5.581, 15.715]]}, "notes_on_the_results": {"known_limit": "Where our DFT code holds a lanthanide's 4f shell in the core, it uses pslibrary's PAW files with an added f projector. That projector was set by agreement with VASP, so a repeat in VASP isn't wholly independent. "}, "run_times": ["melt and quench of 2 cells with the learned potential PET-MAD, 64 runs (164 atoms): 2,441 to 5,552 s each on 4 vCPUs (AMD EPYC, Intel Xeon).", "r²SCAN relaxation in our DFT code, 128 runs (164 atoms): 108 to 2,228 s each on 16 vCPUs (AMD EPYC, Intel Xeon).", "HSE06 single point in our DFT code, 4 runs (164 atoms): 458 to 1,429 s each on 16 vCPUs (AMD EPYC, Intel Xeon)."]}